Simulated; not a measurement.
{"formula": "Ta5W", "space_group": "C2/m", "property": "electric field gradients and quadrupole couplings", "method": {"name": "r²SCAN", "program": "dft", "known_error": "In our tests on 74 crystals, 83 quadrupole couplings of various elements lay typically 10% from the measured ones, and within 25% four times in five, though small ones can be far off."}, "notes": ["The gradients are for atoms at rest. Vzz is the tensor's principal value of largest size. A coupling is the size of eQVzz/h, for the isotope's tabulated quadrupole moment Q (Stone, IAEA, INDC(NDS)-0833, 2021). A site's number counts its element's sites in the structure's order.", "Spin–orbit coupling is left out, which can move the gradients at and beside Ta and W. In our tests it moved some heavy elements' by next to nothing, and Bi's in Bi₂Se₃ by over half.", "We haven't compared a gradient at W with measurement, so the known error doesn't cover it."], "caution": "Some of these results are doubtful; see the notes after them.", "structure": {"cell": {"a": 10.4, "b": 3.258, "c": 6.586, "beta": 108.39}, "sites": [["Ta", "2a", 0, 0, 0], ["Ta", "4i", 0.3353, 0, 0.1734], ["Ta", "4i", 0.3394, 0, 0.6632], ["W", "2c", 0, 0, 0.5]], "relaxed_in": "r²SCAN", "starting_structure": "a calculated one from the Alexandria database"}, "values": {"sites": {"Ta1": {"Vzz_1e21_V_per_m2": -1.85, "asymmetry": 0.51, "Vzz_axis": "along b", "isotope": "181Ta", "quadrupole_coupling_size_MHz": 142, "highest_NQR_line_MHz": 29.6}, "Ta2": {"Vzz_1e21_V_per_m2": -4.42, "asymmetry": 0.79, "Vzz_axis": "at 38° to its shortest bond (to W)", "isotope": "181Ta", "quadrupole_coupling_size_MHz": 339, "highest_NQR_line_MHz": 67.7}, "Ta3": {"Vzz_1e21_V_per_m2": 3.76, "asymmetry": 0.75, "Vzz_axis": "at 89° to its shortest bond (to W)", "isotope": "181Ta", "quadrupole_coupling_size_MHz": 288, "highest_NQR_line_MHz": 58.1}, "W": {"Vzz_1e21_V_per_m2": 3.92, "asymmetry": 0.23}}}, "ground_state": {"method": "r²SCAN", "program": "dft", "energy_above_hull_meV_per_atom": 11, "magnetic_order": "none"}, "notes_on_the_results": {"notes": ["At Ta1, a coarser mesh of k-points changes the gradient by 6%.", "By Löwdin's projections, Ta1's d orbitals hold 4.14 electrons, and dxy + dx²−y² − (dxz + dyz)/2 − dz² is +0.01, with z along the axis of Vzz; Ta2's d orbitals hold 4.09 electrons, and dxy + dx²−y² − (dxz + dyz)/2 − dz² is 0.00, with z along the axis of Vzz; Ta3's d orbitals hold 4.12 electrons, and dxy + dx²−y² − (dxz + dyz)/2 − dz² is −0.02, with z along the axis of Vzz. These counts move charge from anions to cations, so they compare only between sites with like neighbours, and to about 0.03 electron. A positive imbalance makes Vzz more positive, but uneven p orbitals, which aren't counted, often outweigh it.", "At W, a coarser mesh of k-points may change the gradient by up to a quarter, or by 0.04 × 10²¹ V/m² where it is small."]}, "run_times": {"this_property": ["r²SCAN single point with electric field gradients, 2 runs (6 atoms): 7 s (1,800 k-points) and 18 s (3,888 k-points) on 16 vCPUs (AMD EPYC).", "r²SCAN single point (6 atoms, 972 k-points): 24 s on 4 vCPUs (AMD EPYC).", "Together these used 8.3 vCPU-minutes."]}}